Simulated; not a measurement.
{"formula": "YAsTe", "space_group": "Pnma", "property": "Seebeck coefficient against doping and temperature", "of": {"carriers": "electrons"}, "method": {"name": "Boltzmann equation at a constant relaxation time, on HSE06's bands with spin–orbit coupling, as our own script fitted them to its levels and r²SCAN's", "program": "The DFT code and BoltzTraP2 26.3.1", "known_error": "In our tests on five undoped semimetals at 300 K, it had the wrong sign in two, and missed the measured coefficients by 8 to 79 μV/K, while it gave another, Fe₂VAl, a false gap of about 1 eV. In later tests with the DFT code on ScAs and WSi₂, whose bands overlap by over 1 eV, it had the right signs, and missed their small coefficients by up to 7 μV/K. Our only test on a doped crystal whose bands overlap by over 0.1 eV in r²SCAN was Cu₃SbSe₄, which is really a semiconductor, and there it missed measured coefficients by up to 370 μV/K. Our checks add no k-points between the lines that a note describes, so a value can occasionally be off by several times what they show, above all where many bands cross near an edge, as in a supercell."}, "notes": ["Each mass is that of one parabolic band with as many electrons and the same conductivity or Seebeck coefficient. Those are of the electrons alone, and count the undoped crystal's own among them.", "While one sign of carrier conducts, the coefficient depends on how the relaxation time changes with energy, and not on its length. The second set of values has scattering in proportion to the density of states, which in doped crystals missed measurements by more, nearly always falling short, and sometimes had the wrong sign. Among undoped semimetals it had the measured sign in CoSi, NbP, NbAs, TaAs and ScAs, but on r²SCAN's bands not in Fe₂VAl.", "Doping only moves the Fermi level in the static crystal's bands, which is crude at 10²¹ per cm³. Phonon drag and polarons are left out, and whether the crystal can be so doped or so heated isn't calculated."], "caution": "Some of these results are doubtful; see the notes after them.", "values": {"net_doping_per_cm3": [1e+18, 1e+19, 1e+20, 1e+21], "seebeck_coefficient_microvolt_per_K": {"300 K": [-6, -6, -9, -18], "600 K": [-24, -25, -30, -36], "900 K": [-42, -43, -47, -54]}, "seebeck_coefficient_with_scattering_by_density_of_states_microvolt_per_K": {"300 K": [-96, -96, -90, -14], "600 K": [-92, -91, -84, -22], "900 K": [-90, -90, -85, -28]}, "seebeck_coefficient_by_axis_microvolt_per_K": {"a": {"300 K": [42, 42, 39, 20], "600 K": [61, 61, 60, 41], "900 K": [77, 77, 77, 64]}, "b": {"300 K": [-20, -20, -22, -19], "600 K": [-49, -49, -52, -38], "900 K": [-72, -72, -74, -55]}, "c": {"300 K": [1, 0, -1, -17], "600 K": [-9, -9, -14, -37], "900 K": [-19, -20, -26, -64]}}, "conductivity_over_relaxation_time_1e18_per_ohm_m_s": {"300 K": [49, 49, 50, 130], "600 K": [54, 55, 56, 130], "900 K": [63, 64, 66, 130]}, "conductivity_over_relaxation_time_by_axis_1e18_per_ohm_m_s": {"a": {"300 K": [20, 20, 18, 8.3], "600 K": [20, 20, 18, 8.5], "900 K": [20, 20, 19, 9.0]}, "b": {"300 K": [85, 86, 89, 300], "600 K": [99, 100, 110, 290], "900 K": [120, 120, 130, 280]}, "c": {"300 K": [41, 41, 41, 86], "600 K": [44, 44, 45, 86], "900 K": [50, 50, 51, 89]}}, "undoped_seebeck_coefficient_microvolt_per_K": {"300 K": -6, "600 K": -24, "900 K": -42}, "undoped_seebeck_coefficient_with_scattering_by_density_of_states_microvolt_per_K": {"300 K": -96, "600 K": -92, "900 K": -90}, "undoped_seebeck_coefficient_by_axis_microvolt_per_K": {"a": {"300 K": 42, "600 K": 61, "900 K": 77}, "b": {"300 K": -20, "600 K": -49, "900 K": -72}, "c": {"300 K": 1, "600 K": -9, "900 K": -19}}, "undoped_conductivity_over_relaxation_time_1e18_per_ohm_m_s": {"300 K": 49, "600 K": 54, "900 K": 63}, "undoped_conductivity_over_relaxation_time_by_axis_1e18_per_ohm_m_s": {"a": {"300 K": 20, "600 K": 20, "900 K": 20}, "b": {"300 K": 85, "600 K": 99, "900 K": 120}, "c": {"300 K": 41, "600 K": 44, "900 K": 50}}, "undoped_carriers_of_each_sign_per_cm3": {"300 K": 2.3e+20, "600 K": 2.8e+20, "900 K": 3.5e+20}, "fermi_level_above_the_conduction_band_bottom_eV": {"300 K": [0.26, 0.26, 0.28, 0.58], "600 K": [0.28, 0.29, 0.3, 0.57], "900 K": [0.31, 0.31, 0.33, 0.57]}, "conductivity_mass_in_electron_masses": {"300 K": [0.16, 0.16, 0.17, 0.22], "600 K": [0.17, 0.17, 0.18, 0.22], "900 K": [0.19, 0.19, 0.19, 0.23]}, "seebeck_mass_in_electron_masses": {"300 K": [0.41, 0.41, 0.41, 0.6], "600 K": [0.47, 0.48, 0.49, 0.61], "900 K": [0.53, 0.53, 0.55, 0.64]}, "highest_power_factor_over_relaxation_time_1e10_W_per_m_K2_s": {"300 K": 7.5, "600 K": 21, "900 K": 38}, "doping_at_that_power_factor_per_cm3": {"300 K": 7e+20, "600 K": 7e+20, "900 K": 9e+20}, "seebeck_coefficient_at_that_power_factor_microvolt_per_K": {"300 K": -29, "600 K": -47, "900 K": -57}, "overlap_of_these_bands_eV": 0.33}, "structure": {"cell": {"a": 18.234, "b": 4.044, "c": 4.107}, "sites": [["Y", "4c", 0.1292, 0.25, 0.226], ["As", "4c", 0.0033, 0.25, 0.6982], ["Te", "4c", 0.3123, 0.25, 0.2281]], "relaxed_in": "r²SCAN+rVV10", "starting_structure": "a calculated one from the Alexandria database"}, "ground_state": {"method": "r²SCAN+rVV10", "program": "dft", "energy_above_hull_meV_per_atom": 36, "magnetic_order": "none"}, "notes_on_the_results": {"notes": ["The bands are r²SCAN's, corrected by a fit to HSE06's own levels at 62 k-points. Near the edges the fit misses a point that is left out of it by about 15 meV, on average.", "The bands have an overlap of 0.33 eV. A narrow gap or an overlap can change much with the method, and these results with it. HSE06 was made self-consistent on a thin k-mesh, which can widen a narrow gap by about 0.05 eV.", "The sums count the calculated bands' states within 1.2 eV of the band edges, with BoltzTraP2's limit on the Fermi function's argument (fd._FD_XMAX) set to 60. For the second set, our script finds the mean squared velocity at each energy in bins of 0.005 meV, on up to eight randomly shifted k-meshes.", "BoltzTraP2 interpolated the bands from 2,632 k-points that symmetry leaves distinct, and misses further points near the edges by about 2 meV. The crystal's lattice planes lie up to 18.2 Å apart, so each k-point near a band edge was put on a line of 16 across the zone, at right angles to those planes. As a check, the sums were repeated with lines of half as many, and with a Fourier series that is smoother from one line to the next, and on a coarser mesh of the interpolated bands, each time with other random shifts. That changes the given tables of Seebeck coefficients and conductivities by 3% or less, with a coefficient's size taken as at least 86 μV/K and at most 500.", "If the real crystal has a gap, even HSE06 may leave it too narrow or closed, since the structure was relaxed without one, which can move the bonds that set it.", "The undoped crystal's own electrons and holes change the coefficient by 10 μV/K or more up to 10²⁰ per cm³ at 300 K, up to 10²⁰ at 600 K and up to 10²⁰ at 900 K, and the second set's often at heavier doping and lower temperature too. Those values hang on the overlap, and on giving electrons and holes the same relaxation time.", "The undoped values hang on the overlap, and the coefficient above all on the assumption that electrons and holes have the same relaxation time.", "The values without an axis are for grains of all orientations side by side. It can conduct under 5% as well along a as it does at best, so the coefficient there is of little use, and a few carriers of the other sign can set it.", "The highest power factor is sought among the dopings of 10¹⁷ to 10²¹ per cm³ that give the coefficient the carriers' own sign, and leave the Fermi level within 0.5 eV of the overlap. At 300, 600 and 900 K its coefficient is under 100 μV/K in size, so the carriers' own conduction of heat would leave a poor thermoelectric.", "The remaining notes are on the crystal's structure and ground state.", "The crystal lies 36 meV per atom above another structure of this formula, one built by analogy with a form of DyAsTe, in space group Pnma too but with its atoms arranged differently."]}, "run_times": {"this_property": ["r²SCAN single point, 2 runs (12 atoms): 8 s (30 k-points) and 18 s (128 k-points) on 4 vCPUs (AMD EPYC).", "r²SCAN single point (12 atoms, 288 k-points): 11 s on 16 vCPUs (AMD EPYC).", "r²SCAN single point with band energies, 2 runs (12 atoms, 160 k-points): 15 s (bands at 170 k-points) and 24 s (bands at 452 k-points) on 16 vCPUs (AMD EPYC).", "r²SCAN single point with band energies, 2 runs (12 atoms, 160 k-points): 16 s (bands at 26 k-points) and 20 s (bands at 17 k-points) on 4 vCPUs (AMD EPYC).", "r²SCAN+SOC single point with band energies, 14 runs (12 atoms, 180 k-points): from 22 s (bands at 8 k-points) to 56 s (bands at 88 k-points) on 16 vCPUs (AMD EPYC), summing to 9.8 min.", "Gaussian-process model of a hybrid's correction to the bands, 5 runs: 2 to 3 s each on 4 vCPUs (Intel Xeon), summing to 11 s.", "HSE06+SOC single point with band energies, 5 runs (12 atoms, 18 k-points, light settings): from 71 s (bands at 9 k-points) to 86 s (bands at 12 k-points) on 32 vCPUs (AMD EPYC), summing to 6.6 min.", "r²SCAN+SOC single point with band energies, 22 runs (12 atoms, 180 k-points): from 42 s to 4.5 min (both of those: bands at 89 k-points) on 16 vCPUs (Intel Xeon), summing to 48 min.", "BoltzTraP2, band interpolation and Boltzmann transport, 4 runs (12 atoms, 12 bands): from 83 s (1,423 irreducible k-points) to 4.1 min (2,632 irreducible k-points) on 4 vCPUs (AMD EPYC), summing to 10 min.", "Together these used 20 vCPU-hours."]}}